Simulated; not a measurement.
{"formula": "TbO(OH)", "space_group": "P2_1/m", "property": "surface energy and band edges", "of": {"face": "(0 0 1)", "termination": "O, with H at 0.09 Å beneath it as cut"}, "method": {"name": "r²SCAN on a slab, with HSE06 for the band edges that are marked so", "program": "our DFT code", "known_error": "In our tests on ten faces, ionisation energies were on average 0.4 eV off in HSE06 and 0.8 in r²SCAN, and up to 1.1 and 1.7 too low (MgO), and seven faces' affinities 0.3 and 0.4 eV off on average, and up to 0.9 and 1.2; the surface energy is untested."}, "notes": ["The cut breaks 12.7 Tb–O (2.37 Å) bonds per nm², for the two new faces together.", "The band edges leave out the 4f levels of Tb, which may really lie in the gap and set the ionisation energy or the affinity.", "The slab is bare and stoichiometric. A learned potential (PET-OMat) chose its cut and starting positions, from which r²SCAN relaxed it, with its middle held. A reconstruction may have been missed.", "The remaining notes are on the crystal's structure and ground state.", "Tb is calculated as trivalent, with its 4f electrons held in the core, so their moment and levels are left out. Its PAW file is pslibrary's, regenerated with an added f projector that was set by agreement with VASP.", "Tb's filled 4f level can really lie above the anions' bands, and narrow the gap greatly.", "The gap in r²SCAN is usually too narrow, unless a real 4f level lies inside it."], "caution": "Some of these results are doubtful; see the notes after them.", "structure": {"cell": {"a": 4.314, "b": 3.661, "c": 6.001, "beta": 108.97}, "sites": [["Tb", "2e", 0.1668, 0.25, 0.3104], ["O", "2e", 0.7345, 0.25, 0.4508], ["O", "2e", 0.7489, 0.25, 0.9382], ["H", "2e", 0.5196, 0.25, 0.9221]], "relaxed_in": "r²SCAN", "starting_structure": "a calculated one from the Materials Project", "slab": {"atoms": 32, "thickness_A": 22.7, "surface_cell": {"a": 3.66, "b": 4.31, "gamma": 90.0}}}, "values": {"surface_energy_J_per_m2": 0.46, "ionisation_energy_eV": 4.87, "electron_affinity_eV": 0.27, "ionisation_energy_hse06_eV": 5.57, "electron_affinity_hse06_eV": -0.04, "tensile_surface_stress_averaged_over_directions_N_per_m": 1.1, "outer_atoms_move_out_from_slab_middle_A": {"O": 0.02}}, "ground_state": {"method": "r²SCAN", "program": "our DFT code", "energy_above_hull_meV_per_atom": 0, "magnetic_order_without_4f_moments": "none"}, "notes_on_the_results": {"notes": ["Relaxing moves H atoms by up to 2.1 Å, so the values are of a face that has rearranged, and may no longer end as it was cut."]}, "run_times": {"this_property": ["The learned potential PET-OMat, first guess at the structure, which DFT may not use (8 atoms): 7 s on 4 vCPUs (AMD EPYC).", "The learned potential PET-OMat, screening and relaxations of candidate slabs, 3 runs (at most 128 atoms): from 54 s (1 face) to 2.6 min (12 faces) on 16 vCPUs, summing to 4.4 min.", "Our DFT code, r²SCAN relaxation in a fixed cell, 6 runs (cell with vacuum): from 10 s (24 atoms, 15 k-points, 5 steps) to 14 s (40 atoms, 15 k-points, 6 steps) on 16 vCPUs (AMD EPYC), summing to 72 s.", "Our DFT code, r²SCAN single point, 9 runs: from 7 s (8 atoms, 150 k-points) to 23 s (24 atoms, 24 k-points, cell with vacuum) on 4 vCPUs (Intel Xeon), summing to 2.1 min.", "Our DFT code, r²SCAN single point, 3 runs (cell with vacuum): from 8 s (32 atoms, 30 k-points) to 14 s (40 atoms, 24 k-points) on 16 vCPUs (AMD EPYC), summing to 33 s.", "Our DFT code, r²SCAN single point with band energies, 3 runs (cell with vacuum): from 16 s (32 atoms, 30 k-points, bands at 39 k-points) to 23 s (40 atoms, 24 k-points, bands at 26 k-points) on 16 vCPUs (AMD EPYC), summing to 58 s.", "Our DFT code, r²SCAN single point with band energies, 2 runs (8 atoms, bands at 1 k-point): 6 s (75 k-points) and 7 s (80 k-points) on 4 vCPUs (AMD EPYC).", "Our DFT code, HSE06 single point with band energies (8 atoms, 75 k-points, bands at 3 k-points): 24 s on 16 vCPUs (AMD EPYC).", "Our DFT code, HSE06 single point, 3 runs (24 atoms, cell with vacuum): from 61 s (12 k-points) to 77 s (8 k-points) on 16 vCPUs, summing to 3.5 min.", "Together these used 3.1 vCPU-hours.", "These runs were for 3 cuts of its faces together."]}}